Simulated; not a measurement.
{"formula": "AsTe", "space_group": "C2", "property": "effective masses", "method": {"name": "r²SCAN+rVV10 without spin–orbit coupling or phonons, as the bare bands' conductivity masses, averaged over each edge's carriers at 300 K", "program": "The DFT code and BoltzTraP2 26.3.1", "known_error": "In our tests against HSE06 with spin–orbit coupling, r²SCAN's mean masses were 8% off for the electrons of 12 semiconductors and 13% off for the holes of nine, which were mostly too light."}, "notes": ["The layers lie in the ab plane.", "A carrier's mass is the harmonic mean over directions.", "The distance to the next band is the least at one k-point, among the states within 0.1 eV of the edge.", "Spin–orbit coupling on its heavy atoms can change the masses markedly.", "Coordinates of k are in the reciprocal axes of the conventional cell.", "The remaining notes are on the crystal's structure and ground state.", "Without spin–orbit coupling, a narrow gap in r²SCAN+rVV10 of a compound of Sb, Te, Hg or Tl can be too wide as well as too narrow."], "caution": "The crystal's structure or ground state is in some doubt; see the notes after the results.", "structure": {"cell": {"a": 7.685, "b": 5.753, "c": 5.791, "beta": 90.57}, "sites": [["As", "4c", 0.1308, 0, 0.3764], ["Te", "4c", 0.1741, 0.4404, 0.2533]], "relaxed_in": "r²SCAN+rVV10", "starting_structure": "a calculated one from the Alexandria database"}, "values": {"electron_mass_mₑ": 0.43, "electron_masses_by_direction_mₑ": {"at 19° from the normal to the bc plane": 0.28, "at 19° from c": 0.5, "along b": 0.71}, "electron_mass_within_layers_mₑ": 0.41, "electron_density_of_states_mass_mₑ": 0.84, "effective_density_of_conduction_states_at_300_K_per_cm3": 1.9e+19, "conduction_bottom_at": "near k = (0.25, 0.01, 0.34)", "distance_to_the_next_conduction_band_eV": 0.61, "hole_mass_mₑ": 0.59, "hole_masses_by_direction_mₑ": {"at 11° from c": 0.28, "along b": 1.3, "at 11° from the normal to the bc plane": 1.4}, "hole_mass_within_layers_mₑ": 1.3, "hole_density_of_states_mass_mₑ": 1.1, "effective_density_of_valence_states_at_300_K_per_cm3": 2.7e+19, "valence_top_at": "zone-boundary point k = (1, 0, −0.5)", "distance_to_the_next_valence_band_eV": 0.26}, "ground_state": {"method": "r²SCAN+rVV10", "program": "dft", "energy_above_hull_meV_per_atom": 98, "magnetic_order": "none"}, "notes_on_the_results": {"notes": ["The remaining notes are on the crystal's structure and ground state.", "The crystal's relaxation began in space group P1 with 4 atoms in the primitive cell, and ended within 0.03 Å of the higher symmetry of space group C2.", "Another structure of this formula, one built by analogy with a form of SbTe, in space group P-3m1, lies 61 meV per atom below the crystal."]}, "run_times": {"this_property": ["r²SCAN+rVV10 single point with band energies, 5 runs (4 atoms, 210 k-points): from 8 s (bands at 273 k-points) to 11 s (bands at 291 k-points) on 16 vCPUs (AMD EPYC), summing to 49 s.", "r²SCAN+rVV10 single point with band energies (4 atoms, 210 k-points, bands at 1 k-point): 18 s on 4 vCPUs (AMD EPYC).", "BoltzTraP2, band interpolation and Boltzmann transport (4 atoms, 3 bands, 721 irreducible k-points): 14 s on 4 vCPUs (AMD EPYC).", "Together these used 15 vCPU-minutes."]}}